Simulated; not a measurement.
{"formula": "Nb3Al", "space_group": "Pm-3n", "property": "sound speeds, the Debye temperature, and rough estimates of the thermal conductivity", "method": {"name": "Christoffel's equation for sound, starting from the crystal as relaxed in PBE+D3", "program": "dft", "run_in": "PBE+D3", "by_quantity": ["Debye temperature, longitudinal speed of sound, transverse speed of sound: PBE+D3, from the elastic constants"], "in_general": "The elastic constants, from strained cells in the ground state's own method, give the speeds and the Debye temperature. Cahill's model gives the conductivity of a glass, and Slack's formula a rough one for the crystal, with no scattering calculated and the anharmonicity guessed from Poisson's ratio. In our test on 51 measured crystals, with r²SCAN's elastic constants, Slack's was typically off by a factor of 2.6, either way. The ground state's own program gives the stresses. Our own scripts fit the elastic constants to them, and apply the published formulas."}, "values": {"longitudinal_sound_speed_of_a_polycrystal_in_km/s": 5.52, "shear_sound_speed_of_a_polycrystal_in_km/s": 2.34, "Debye_mean_of_the_sound_speeds_in_km/s": 2.54, "highest_sound_speed_in_any_direction_in_km/s": 6.22, "lowest_sound_speed_in_any_direction_in_km/s": 1.76, "acoustic_impedance_of_a_polycrystal_in_MRayl": 41.4, "Debye_temperature_from_the_elastic_constants_in_K": 295, "least_lattice_thermal_conductivity_at_300_K_by_Cahill's_model_in_W/(m_K)": 0.77, "lattice_thermal_conductivity_at_300_K_by_Slack's_formula_in_W/(m_K)": null}, "structure": {"cell": {"a": 5.132}, "sites": [["Nb", "6c", 0.25, 0, 0.5], ["Al", "2a", 0, 0, 0]], "relaxed_in": "PBE+D3", "starting_structure": "a calculated one from the Materials Project"}, "notes_on_the_results": {"notes": ["Sound, from the elastic constants by the DFT code's PBE+D3: in a polycrystal 5.52 km/s lengthwise and 2.34 in shear, from a bulk modulus of 174 GPa, a shear modulus of 41.1 GPa and a density of 7.51 g/cm³. Its acoustic impedance is 41.4 MRayl.", "The three waves' speeds in km/s are 6.22, 1.76 and 1.76 along a. Over all directions they range from 1.76 to 6.22.", "Debye temperature: 295 K, from a mean speed of 2.54 km/s, which is over the single crystal's directions and weights the slowest waves most.", "Cahill's model gives 0.77 W/(m K) at 300 K for the conductivity that its lattice would have as a glass, which is roughly the least that it could have.", "In PBE+D3 it is a metal, whose electrons carry and scatter heat, so Slack's estimate is left out."]}, "run_times": {"this_calculation": ["PBE+D3 relaxation in a fixed cell for the elastic constants, 2 runs (8 atoms, 13×13×13 k-mesh): 40 s (5 steps) and 41 s (6 steps) on 16 vCPUs (Intel Xeon)."]}}